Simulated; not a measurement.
{"formula": "Sr5Mg", "space_group": "P4/mmm", "property": "electric field gradients and quadrupole couplings", "method": {"name": "r²SCAN", "program": "dft", "known_error": "In our tests on 74 crystals, 83 quadrupole couplings of various elements lay typically 10% from the measured ones, and within 25% four times in five, though small ones can be far off."}, "notes": ["The gradients are for atoms at rest. Vzz is the tensor's principal value of largest size. A coupling is the size of eQVzz/h, for the isotope's tabulated quadrupole moment Q (Stone, IAEA, INDC(NDS)-0833, 2021). A site's number counts its element's sites in the structure's order."], "caution": "Some of these results are doubtful; see the notes after them.", "structure": {"cell": {"a": 4.262, "c": 16.583}, "sites": [["Sr", "1a", 0, 0, 0], ["Sr", "2g", 0, 0, 0.3768], ["Sr", "2h", 0.5, 0.5, 0.1886], ["Mg", "1d", 0.5, 0.5, 0.5]], "relaxed_in": "r²SCAN", "starting_structure": "a calculated one from the Alexandria database"}, "values": {"sites": {"Sr1": {"Vzz_1e21_V_per_m2": -0.21, "asymmetry": 0.0, "isotope": "87Sr", "quadrupole_coupling_size_MHz": 1.52, "highest_NQR_line_MHz": 0.253}, "Sr2": {"Vzz_1e21_V_per_m2": 0.37, "asymmetry": 0.0, "isotope": "87Sr", "quadrupole_coupling_size_MHz": 2.74, "highest_NQR_line_MHz": 0.456}, "Sr3": {"Vzz_1e21_V_per_m2": -0.37, "asymmetry": 0.0, "isotope": "87Sr", "quadrupole_coupling_size_MHz": 2.71, "highest_NQR_line_MHz": 0.452}, "Mg": {"Vzz_1e21_V_per_m2": 0.2, "asymmetry": 0.0, "Vzz_axis": "along c", "isotope": "25Mg", "quadrupole_coupling_size_MHz": 0.948, "highest_NQR_line_MHz": 0.284}}}, "ground_state": {"method": "r²SCAN", "program": "dft", "energy_above_hull_meV_per_atom": 24, "magnetic_order": "none"}, "notes_on_the_results": {"notes": ["At Sr1, Sr2 and Sr3, a coarser mesh of k-points may change the gradient by up to a quarter, or by 0.04 × 10²¹ V/m² where it is small.", "The remaining notes are on the crystal's structure and ground state.", "Learned potentials relaxed some other structures of this formula and put them higher, and DFT didn't calculate them, so one may still be lower."]}, "run_times": {"this_property": ["r²SCAN single point with electric field gradients (6 atoms, 1,350 k-points): 12 s on 16 vCPUs (AMD EPYC).", "r²SCAN single point with electric field gradients (6 atoms, 676 k-points): 15 s on 4 vCPUs (AMD EPYC).", "Together these used 4.2 vCPU-minutes."]}}